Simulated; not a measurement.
{"formula": "NaCe(CO3)2", "space_group": "Pmc2_1", "property": "Bader charges", "method": {"name": "r²SCAN+U (U = 1 eV on Ce), with Bader's analysis of the density", "program": "our DFT code", "known_error": "In our tests on over 100 crystals, our DFT code's and VASP's mean charges of an element differed by 0.01 e in the median, and by about 0.3 e at most, in perchlorates, where our DFT code's match a calculation with all the electrons."}, "notes": ["A Bader charge is not an oxidation state: in a salt it's usually smaller, and in an alloy it also counts how the atoms share the space.", "Our own script averages the atoms' charges, and gives any maximum of the density on a bond between two like atoms of a non-metal or metalloid to those atoms.", "The remaining notes are on the crystal's structure and ground state.", "In our tests on UO₂, CeO₂ and CeF₃, the gap in r²SCAN+U was about 1 to 3 eV too narrow (against the measured gaps in Chen and Kaltsoyannis, J. Phys. Chem. C 126, 11426, 2022; Lukens et al., Chemical Science, 2023; and Itoh et al., Journal of Luminescence, 2009).", "r²SCAN+U can choose the wrong magnetic order, or give one to a crystal that really has none."], "caution": "The crystal's structure or ground state is in some doubt; see the notes after the results.", "values": {"mean_charges_e": {"Na": 0.9, "Ce": 2.28, "C": 2.36, "O": -1.32}, "mean_basin_volumes_Å3": {"Na": 8.0, "Ce": 17.0, "C": 3.3, "O": 14.3}}, "structure": {"cell": {"a": 5.15, "b": 6.409, "c": 7.125}, "sites": [["Na", "2a", 0, 0.0226, 0], ["Ce", "2b", 0.5, 0.3645, 0.2964], ["C", "2a", 0, 0.4677, 0.9689], ["C", "2b", 0.5, 0.0865, 0.7161], ["O", "2a", 0, 0.3553, 0.3853], ["O", "2b", 0.5, 0.2688, 0.6386], ["O", "4c", 0.2185, 0.3788, 0.0052], ["O", "4c", 0.2876, 0.009, 0.2528]], "relaxed_in": "r²SCAN+U (U = 1 eV on Ce)", "starting_structure": "a calculated one from the Materials Project"}, "ground_state": {"method": "r²SCAN+U", "program": "our DFT code", "energy_above_hull_meV_per_atom": 0, "magnetic_order": "ferromagnetic", "kind_of_order_is_decided_in_this_method": false}, "notes_on_the_results": {"notes": ["The remaining notes are on the crystal's structure and ground state.", "The magnetic order is undecided, since the lowest states are too close to rank with confidence.", "The gap depends on the order: in r²SCAN+U and on the same k-points, another state, with opposed spins and no net moment, has a gap that is 0.06 eV wider."]}, "run_times": {"this_property": ["Our DFT code, r²SCAN+U single point with Bader charges (20 atoms, 160 k-points, spin-polarised): 52 s on 16 vCPUs (Intel Xeon)."]}}